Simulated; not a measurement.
{"formula": "Sr2WO5", "space_group": "Cmcm", "property": "infrared spectrum", "method": {"name": "r²SCAN, from the harmonic vibrations at Γ and the Born charges", "program": "dft", "known_error": "In our tests of r²SCAN on 200 measured infrared and Raman lines of 41 crystals, half of the frequencies were within 1.6% and nine in ten within 7%, soft ones worst, but no intensity was compared with a measurement."}, "notes": ["By symmetry, the optical modes are 8Ag + 5B1g + 3B2g + 8B3g, seen in Raman spectra alone; 7B1u + 7B2u + 4B3u, seen in infrared spectra alone; and 3Au, seen in neither.", "Only a few kinds of bond are examined in naming a mode's motion, so it may also stretch others.", "The lines are at their harmonic, transverse frequencies, and a negative one is imaginary. Stability away from Γ wasn't calculated. Intensities are areas, averaged over directions and for a mole of the formula as it's written. A relative one has the largest as 100, and is null where symmetry forbids the line. Brackets give the direction of the field that is absorbed. Only the main shares of the kinetic energy are given.", "The values leave out spin–orbit coupling.", "The remaining notes are on the crystal's structure and ground state.", "In a wide-gap oxide of Ti, V, Nb, Ta, Mo or W, the gap in r²SCAN is typically 0 to 15% below the measured edge of absorption, by our tests."], "caution": "Some of these results are doubtful; see the notes after them.", "structure": {"cell": {"a": 3.971, "b": 12.324, "c": 10.93}, "sites": [["Sr", "8f", 0, 0.1408, 0.0697], ["W", "4c", 0, 0.8449, 0.25], ["O", "4c", 0, 0.3286, 0.25], ["O", "8f", 0, 0.0497, 0.6292], ["O", "8f", 0, 0.2647, 0.6194]], "relaxed_in": "r²SCAN", "starting_structure": "a calculated one from the Alexandria database"}, "values": {"infrared_active_lines": 18, "strongest_line_cm-1": null, "as_calculated_for_the_unstable_structure": {"strongest_line_cm-1": null, "its_intensity_km_per_mol": null, "total_intensity_km_per_mol": 9763, "highest_polar_longitudinal_frequency_cm-1": 842, "lines": [{"frequency_cm-1": -242, "symmetry": "B3u (∥ a)", "relative_intensity": 100, "raman_active": false, "kinetic_energy": "O 47%, W 47%", "motion": "stretches W–O"}, {"frequency_cm-1": -240, "symmetry": "B1g", "relative_intensity": null, "raman_active": true, "kinetic_energy": "W 48%, O 48%", "motion": "stretches W–O"}, {"frequency_cm-1": 54, "symmetry": "B1g", "relative_intensity": null, "raman_active": true, "kinetic_energy": "W 41%, Sr 33%, O 26%"}, {"frequency_cm-1": 62, "symmetry": "B1u (∥ c)", "relative_intensity": 0, "raman_active": false, "kinetic_energy": "Sr 64%, O 36%"}, {"frequency_cm-1": 64, "symmetry": "Au", "relative_intensity": null, "raman_active": false, "kinetic_energy": "Sr 75%, O 25%"}, {"frequency_cm-1": 74, "symmetry": "B2g", "relative_intensity": null, "raman_active": true, "kinetic_energy": "Sr 55%, O 45%"}, {"frequency_cm-1": 80, "symmetry": "Ag", "relative_intensity": null, "raman_active": true, "kinetic_energy": "W 68%, O 18%"}, {"frequency_cm-1": 87, "symmetry": "B3g", "relative_intensity": null, "raman_active": true, "kinetic_energy": "Sr 50%, W 38%"}, {"frequency_cm-1": 141, "symmetry": "B3g", "relative_intensity": null, "raman_active": true, "kinetic_energy": "Sr 46%, W 34%, O 21%"}, {"frequency_cm-1": 149, "symmetry": "Ag", "relative_intensity": null, "raman_active": true, "kinetic_energy": "Sr 98%"}, {"frequency_cm-1": 152, "symmetry": "B2u (∥ b)", "relative_intensity": 2, "raman_active": false, "kinetic_energy": "Sr 46%, W 30%, O 24%"}, {"frequency_cm-1": 155, "symmetry": "B1g", "relative_intensity": null, "raman_active": true, "kinetic_energy": "Sr 54%, O 38%"}, {"frequency_cm-1": 156, "symmetry": "B1u (∥ c)", "relative_intensity": 13, "raman_active": false, "kinetic_energy": "Sr 60%, O 22%, W 18%"}, {"frequency_cm-1": 159, "symmetry": "Au", "relative_intensity": null, "raman_active": false, "kinetic_energy": "O 83%, Sr 17%"}, {"frequency_cm-1": 160, "symmetry": "B2g", "relative_intensity": null, "raman_active": true, "kinetic_energy": "O 61%, Sr 39%"}, {"frequency_cm-1": 167, "symmetry": "B3u (∥ a)", "relative_intensity": 19, "raman_active": false, "kinetic_energy": "O 49%, Sr 43%"}, {"frequency_cm-1": 174, "symmetry": "B2u (∥ b)", "relative_intensity": 0, "raman_active": false, "kinetic_energy": "Sr 96%"}, {"frequency_cm-1": 186, "symmetry": "B3g", "relative_intensity": null, "raman_active": true, "kinetic_energy": "Sr 81%"}, {"frequency_cm-1": 193, "symmetry": "Ag", "relative_intensity": null, "raman_active": true, "kinetic_energy": "Sr 76%, O 19%"}, {"frequency_cm-1": 219, "symmetry": "B1u (∥ c)", "relative_intensity": 0, "raman_active": false, "kinetic_energy": "O 63%, Sr 29%"}, {"frequency_cm-1": 239, "symmetry": "B3g", "relative_intensity": null, "raman_active": true, "kinetic_energy": "O 81%, Sr 18%"}, {"frequency_cm-1": 270, "symmetry": "B2u (∥ b)", "relative_intensity": 3, "raman_active": false, "kinetic_energy": "O 84%"}, {"frequency_cm-1": 281, "symmetry": "Ag", "relative_intensity": null, "raman_active": true, "kinetic_energy": "O 91%"}, {"frequency_cm-1": 311, "symmetry": "B3g", "relative_intensity": null, "raman_active": true, "kinetic_energy": "O 95%"}, {"frequency_cm-1": 320, "symmetry": "B1u (∥ c)", "relative_intensity": 23, "raman_active": false, "kinetic_energy": "O 92%"}, {"frequency_cm-1": 342, "symmetry": "B3u (∥ a)", "relative_intensity": 41, "raman_active": false, "kinetic_energy": "O 88%"}, {"frequency_cm-1": 347, "symmetry": "B1g", "relative_intensity": null, "raman_active": true, "kinetic_energy": "O 89%"}, {"frequency_cm-1": 367, "symmetry": "B1u (∥ c)", "relative_intensity": 22, "raman_active": false, "kinetic_energy": "O 74%, W 25%"}, {"frequency_cm-1": 377, "symmetry": "B2u (∥ b)", "relative_intensity": 14, "raman_active": false, "kinetic_energy": "O 83%, W 17%"}, {"frequency_cm-1": 381, "symmetry": "Ag", "relative_intensity": null, "raman_active": true, "kinetic_energy": "O 80%, W 17%"}, {"frequency_cm-1": 425, "symmetry": "B3g", "relative_intensity": null, "raman_active": true, "kinetic_energy": "O 87%"}, {"frequency_cm-1": 436, "symmetry": "Au", "relative_intensity": null, "raman_active": false, "kinetic_energy": "O 92%"}, {"frequency_cm-1": 440, "symmetry": "B2g", "relative_intensity": null, "raman_active": true, "kinetic_energy": "O 94%"}, {"frequency_cm-1": 463, "symmetry": "Ag", "relative_intensity": null, "raman_active": true, "kinetic_energy": "O 97%"}, {"frequency_cm-1": 489, "symmetry": "B2u (∥ b)", "relative_intensity": 17, "raman_active": false, "kinetic_energy": "O 95%"}, {"frequency_cm-1": 539, "symmetry": "B3u (∥ a)", "relative_intensity": 7, "raman_active": false, "kinetic_energy": "O 98%", "motion": "stretches W–O"}, {"frequency_cm-1": 541, "symmetry": "B1g", "relative_intensity": null, "raman_active": true, "kinetic_energy": "O 99%", "motion": "stretches W–O"}, {"frequency_cm-1": 555, "symmetry": "B2u (∥ b)", "relative_intensity": 46, "raman_active": false, "kinetic_energy": "O 95%", "motion": "stretches W–O"}, {"frequency_cm-1": 561, "symmetry": "Ag", "relative_intensity": null, "raman_active": true, "kinetic_energy": "O 94%", "motion": "stretches W–O"}, {"frequency_cm-1": 564, "symmetry": "B1u (∥ c)", "relative_intensity": 18, "raman_active": false, "kinetic_energy": "O 99%", "motion": "stretches W–O"}, {"frequency_cm-1": 595, "symmetry": "B3g", "relative_intensity": null, "raman_active": true, "kinetic_energy": "O 99%", "motion": "stretches W–O"}, {"frequency_cm-1": 657, "symmetry": "B1u (∥ c)", "relative_intensity": 31, "raman_active": false, "kinetic_energy": "O 96%", "motion": "stretches W–O"}, {"frequency_cm-1": 778, "symmetry": "B3g", "relative_intensity": null, "raman_active": true, "kinetic_energy": "O 91%", "motion": "stretches W–O"}, {"frequency_cm-1": 817, "symmetry": "B2u (∥ b)", "relative_intensity": 6, "raman_active": false, "kinetic_energy": "O 99%", "motion": "stretches W–O"}, {"frequency_cm-1": 821, "symmetry": "Ag", "relative_intensity": null, "raman_active": true, "kinetic_energy": "O 99%", "motion": "stretches W–O"}]}}, "ground_state": {"method": "r²SCAN", "program": "dft", "energy_above_hull_meV_per_atom": 161, "magnetic_order": "none"}, "notes_on_the_results": {"notes": ["The mode at 242i cm⁻¹ would give the strongest line if its frequency were real. No line or strength counts as a value, since the structure is unstable.", "The Born charges, as means over directions and each element's atoms, are 2.48 for Sr, 7.74 for W and −2.54 for O. A line's dipole needn't follow from the mean Born charges, since their principal values run from 6.01 to 9.94 for W and from −7.05 to −0.97 for O.", "An imaginary frequency means that in r²SCAN the crystal would distort along that vibration. Moving the atoms along the vibration at 242i cm⁻¹ would lower the space group to Ama2.", "The remaining notes are on the crystal's structure and ground state.", "The crystal lies 161 meV per atom above another structure of this formula, one from our own calculations in space group C2/m.", "Another structure of this formula, one from the Materials Project in space group Pnma, lies 148 meV per atom below the crystal."]}, "run_times": {"this_property": ["r²SCAN DFPT Γ-point phonons, permittivity and Born charges with their ground state (16 atoms, 48 k-points, further k-points of its own for the field's response): 74 s on 16 vCPUs (Intel Xeon)."]}}